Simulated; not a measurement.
{"formula": "TiPd4Al5", "space_group": "P4/mmm", "property": "relaxed structure and formation energy", "method": {"name": "r²SCAN", "program": "dft", "known_error": "On alloys and other crystals with few anions or none in our tests, it missed measured formation enthalpies by 0.05 eV per atom and volumes by 1.5% on average."}, "notes": ["A learned potential took the relaxation's first steps, and DFT finished it. No distortion of lower symmetry was looked for, except any that an order of spins or orbitals brings, so the crystal may be unstable against one.", "The hull is built from a list of measured and predicted phases of these elements, in the same method. Most of those were relaxed by a learned potential and then loosely by DFT, which in a few left the potential's cell as it was.", "In our tests the cohesive energies of 22 transition metals missed by 0.4 eV per atom on average, and a compound carries its elements' errors in proportion.", "The states at the Fermi level are averaged over about 0.1 eV.", "A label such as Pd1 counts that element's sites, in the structure's order.", "Our list of phases has no other structure of this formula, so none was compared."], "structure": {"cell": {"a": 2.998, "c": 16.244}, "sites": [["Ti", "1a", 0, 0, 0], ["Pd", "2g", 0, 0, 0.2108], ["Pd", "2g", 0, 0, 0.403], ["Al", "1d", 0.5, 0.5, 0.5], ["Al", "2h", 0.5, 0.5, 0.1141], ["Al", "2h", 0.5, 0.5, 0.3069]], "relaxed_in": "r²SCAN", "before_relaxation": {"source": "a calculated one from the Alexandria database", "space_group": "P4/mmm", "cell": {"a": 3.033, "c": 16.204}, "sites": [["Ti", "1a", 0, 0, 0], ["Pd", "2g", 0, 0, 0.2101], ["Pd", "2g", 0, 0, 0.4027], ["Al", "1d", 0.5, 0.5, 0.5], ["Al", "2h", 0.5, 0.5, 0.1131], ["Al", "2h", 0.5, 0.5, 0.3067]]}}, "values": {"formation_energy_eV_per_atom": -0.803, "energy_above_hull_meV_per_atom": 33, "cohesive_energy_eV_per_atom": 4.71, "band_gap_eV": 0.0, "states_at_fermi_level_per_eV_per_atom": 0.34, "unenhanced_sommerfeld_coefficient_mJ_per_K2_per_mol_of_atoms": 0.81, "density_g_per_cm3": 6.92, "volume_Å3_per_atom": 14.6, "magnetic_order": "none", "dimensions_of_bonding": 3, "is_polar": false, "nearest_neighbours_Å": {"Pd–Al": 2.63, "Ti–Al": 2.82}, "neighbours": {"Ti": "8 Al at 2.82 Å and 4 Ti at 3.00 Å", "Pd1": "8 Al (4 at 2.63 and 4 at 2.64 Å) and 4 Pd at 3.00 Å", "Pd2": "8 Al (4 at 2.63 and 4 at 2.64 Å) and 4 Pd at 3.00 Å", "Al1": "8 Pd at 2.64 Å and 4 Al at 3.00 Å", "Al2": "4 Pd at 2.64 Å, 4 Ti at 2.82 Å and 4 Al at 3.00 Å", "Al3": "8 Pd at 2.63 Å and 4 Al at 3.00 Å"}, "shortest_distances_of_other_pairs_Å": {"Ti–Pd": 3.42}, "lowest_mixture_of_other_formulas": [{"formula": "PdAl", "space_group": "P2_13", "share_of_atoms": 0.7, "formation_energy_eV_per_atom": -0.926, "structure_is_from": "the Materials Project"}, {"formula": "Ti2PdAl3", "space_group": "P6_3/mmc", "share_of_atoms": 0.3, "formation_energy_eV_per_atom": -0.625, "structure_is_by_analogy": true}], "energy_above_that_mixture_meV_per_atom": 33}, "notes_on_the_results": {"notes": ["The formation energy is relative to ω-Ti (lower in r²SCAN than its usual form), fcc Pd (ferromagnetic in r²SCAN, unlike the real metal; the moments lower it by about 10 meV per atom) and fcc Al.", "No lower state came from starting with parallel or opposed spins."]}, "run_times": {"relaxation_and_ground_state": ["The learned potential PET-MAD, first guess at the structure, which DFT may not use (10 atoms): 12 s on 4 vCPUs (AMD EPYC).", "r²SCAN single point, 6 runs (10 atoms): from 6 s (288 k-points, light settings) to 54 s (288 k-points, spin-polarised, light settings) on 4 vCPUs, summing to 2.8 min.", "r²SCAN single point, 4 runs (20 atoms, 144 k-points, spin-polarised, light settings): 17 to 64 s each on 16 vCPUs (AMD EPYC), summing to 2.4 min.", "r²SCAN relaxation (10 atoms, 324 k-points, 6 steps): 12 s on 16 vCPUs (AMD EPYC).", "r²SCAN single point with band energies (10 atoms, 324 k-points, bands at 169 k-points): 13 s on 16 vCPUs (AMD EPYC).", "Together these used 57 vCPU-minutes."]}}